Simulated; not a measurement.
{"formula": "SiI2Br", "space_group": "C2/m", "property": "refractive index and optical absorption", "method": {"name": "r²SCAN+rVV10 by independent particles, moved to HSE06's gap, without excitons, local fields, phonons or spin–orbit coupling", "program": "dft", "known_error": "In our tests on three crystals of molecules or rare-gas atoms the refractive index was 6 to 9% too high, partly because their relaxed cells are denser than the measured ones."}, "notes": ["If p, d or f levels of I form a band edge, spin–orbit coupling mixes them, which can brighten a weak or forbidden transition, though not one that parity forbids, and can shrink the spread between polarisations.", "The onsets rest on HSE06's gap, which is too narrow in such crystals, and leave out excitons, which lower a real edge and so take back much of that error, or reverse it. In our two tests, that gap lay 0.3 and 0.4 eV above the measured edge of absorption.", "Coordinates of k are in the reciprocal axes of the conventional cell.", "The remaining notes are on the crystal's structure and ground state.", "In a crystal of molecules, the gap in r²SCAN+rVV10 was typically 35 to 45% narrower than by G₀W₀ in our tests.", "With spin–orbit coupling a gap in r²SCAN+rVV10 is usually too narrow, so it needn't be nearer the real one than the gap without."], "caution": "Some of these results are doubtful; see the notes after them.", "structure": {"cell": {"a": 6.836, "b": 12.452, "c": 7.51, "beta": 103.66}, "sites": [["Si", "4i", 0.0462, 0, 0.1598], ["I", "8j", 0.2445, 0.1612, 0.2588], ["Br", "4i", 0.2344, 0, 0.7413]], "relaxed_in": "r²SCAN+rVV10", "starting_structure": "a calculated one, made by putting other elements into a structure from the Materials Project or the Crystallography Open Database and relaxing it with the learned potential PET-OMat"}, "values": {"refractive_index_at_long_wavelengths": 2.0, "electronic_permittivity": 4.01, "refractive_index_at_589_nm": 2.07, "refractive_index_at_589_nm_by_polarisation": {"at 4° from c": 1.93, "nearly perpendicular to the bc plane": 2.1, "along b": 2.18}, "birefringence_at_long_wavelengths": 0.215, "birefringence_at_589_nm": 0.246, "abbe_number": 19, "onset_of_direct_absorption_at_1_per_μm_eV": 4.14, "onset_above_band_gap_eV": 0.16, "onset_of_direct_absorption_at_10_per_μm_eV": 4.33, "direct_absorption_at_589_nm_per_μm": 0, "efficiency_of_an_ideal_solar_cell_0.5_μm_thick_by_direct_absorption_percent": 0.0}, "ground_state": {"method": "r²SCAN+rVV10", "program": "dft", "energy_above_hull_meV_per_atom": 8, "magnetic_order": "none"}, "notes_on_the_results": {"notes": ["Every transition is moved up by 0.64 eV, which makes the least direct gap 4.09 eV, as in HSE06. The band gap in HSE06 is 3.98 eV, and without phonons nothing is absorbed between the two.", "The transition across r²SCAN+rVV10's least direct gap, at a point near k = (0.33, 1, 0), is weak: its Kane energy 2|p|²/m is 0.04 eV, as a mean over polarisations. The first transition at that point whose mean Kane energy is 1 eV or more lies 1.06 eV higher.", "Some polarisation reaches 1 per μm at 4.12 eV, and at 4.30 eV all of them do, a spread of 0.18 eV. The first polarisation lies nearly perpendicular to the ab plane and the last at 16° from a, 80° apart.", "Up to 11 eV, the mean ε₂, smoothed by 0.1 eV, has peaks of 5.2 at 5.4 eV and 6.8 at 8.6 eV.", "Spin–orbit coupling, which is left out, narrows the least direct gap by 0.25 eV, and may move the onsets by as much."]}, "run_times": {"this_property": ["HSE06 single point with band energies (8 atoms, 3×3×3 k-mesh, bands at 8 k-points): 12 s on 16 vCPUs (Intel Xeon).", "r²SCAN+rVV10 single point with independent-particle optics (8 atoms, 60 k-points, 30-point k-mesh for the optics, 98 bands, k·p interpolation between the k-points): 1.8 min on 4 vCPUs (Intel Xeon).", "r²SCAN+rVV10 single point with independent-particle optics (8 atoms, 60 k-points, 1 k-point for the optics, 21 empty bands): 58 s on 4 vCPUs (Intel Xeon).", "Together these used 14 vCPU-minutes."]}}